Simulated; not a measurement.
{"step": "Ti(N(CH3)2)3(Cp)* + H* → Ti(N(CH3)2)2(Cp)* + HN(CH3)2*", "covered_by": "H*, 24 in the cell, or 13.2 a nm²", "abbreviations": {"Cp": "cyclopentadienyl, C5H5"}, "face": "C54-TiSi₂(111)", "about": "Part of a network of reactions for the thermal atomic layer deposition of TiSi2 on itself. The slab was cut from the crystal at rev-vdW-DF2's lattice (a = 4.805, b = 8.267, c = 8.541 Å), and is 6.9 Å thick, with its lowest 42% of atoms held and Si outermost. In rev-vdW-DF2 it had the lowest surface energy of 26 endings of 9 low-index faces that aren't polar, each in its smallest cell, at chemical potentials midway between those of the film's equilibria with its two neighbouring solids. In rev-vdW-DF2's tests of this slab with Cl, CO and an adatom, a finer k-mesh than the energies' moved an energy of adsorption by up to 0.01 eV (1.1%), a wider cell (where the site was the same) by 0.006 eV (0.5%), and more held layers by 0.04 eV (3.5%), where the percentages are of those energies' mean size. The film is taken to be this form of the crystal, though it may grow in another, or be amorphous.", "method": "Plane-wave PAW DFT in our DFT code. rev-vdW-DF2 made the structures and vibrations, from starts that learned potentials proposed, and r²SCAN+rVV10, optB88-vdW and RPBE are single points on those structures. optB88-vdW is close kin to rev-vdW-DF2, so their agreement shows little. RPBE has no dispersion, so it binds large fragments too weakly, to the slab and to each other. A star marks what is adsorbed. Energies are electronic, with no zero-point energy unless they say so. PET-MAD ran with D3 dispersion. The slab is Ti32Si64, with its lowest 40 atoms held, in a cell of 1.82 nm² by 27.5 Å, with a dipole correction. Its k-mesh is 2×2 shifted for structures and 2×2 shifted for energies, which are extrapolated from a Gaussian smearing of 0.2 eV. Each energy had a search for lower electronic states. rev-vdW-DF2's also tested for a magnet, and the other methods have spin only where it found one. In a bond or a structure the slab's atoms are marked (s) and the layer's (l), and z is from the slab's highest atom under the layer alone. Atoms count as bonded within 1.22 times the sum of their covalent radii plus 0.1 Å, and hollows of different stacking aren't told apart. Wavenumbers are with the slab held still, so by the reduced mass the stretch of a bond to one of its atoms is too low, by up to about half where that atom is much the lighter. The layer is held still too, so the stretch of a heavy atom's bond to one of its light atoms can be several times too low. The layer's copies are spectators, and whatever the equation names is added to them. Every structure has that same count, which stay whole on the slab but are arranged anew, and its energy is taken against the layer alone, as its own search arranged it, which needn't be the lowest way. What is added can squeeze the spectators into the rest of a small cell, which can cost more than on a wide face at this coverage. Only a metal atom that is added, bare or in a complex, may bond to spectators, and not if one of its ligands is their like. Any other bond to one counts as another species, and so as another step. Whether such a layer would form, or last at a process's temperature, isn't tested here. Each reactant and product is at its lowest found, in a cell of its own with the whole layer. But Ti(N(CH3)2)3(Cp)* was sought by landing the free molecule, so a lower form may lie behind a barrier. A path may pass through such a form, and the values still count from the given one.", "the_layer_alone_in_rev-vdW-DF2": {"copies_by_their_bonds": {"H to 1 Si and 1 Ti": 18, "H to 1 Si": 5, "H to 1 Si and 2 Ti": 1}, "it_rebuilds_the_face": "It moves atoms of the slab by up to about 1.4 Å."}, "search": "The learned potential PET-MAD began 36 scans and 80 guesses with the bonds half made, tried tops in 128 further arrangements of the spectators, and refined the lowest. DFT tried 2 of its lowest paths, and a lower one may exist. Moves between sites, of the spectators too, are taken to be faster than the step.", "known_errors": ["Against 15 barriers of small molecules on Ru, Rh, Ir and NiAl, derived from measurements (three are those of functionals that match molecular beams, one of them RPBE), the mean absolute error was 0.41 eV (46% of the mean size) in rev-vdW-DF2, 0.50 (55%) in r²SCAN+rVV10, 0.35 (39%) in optB88-vdW and 0.16 (18%) in RPBE. On average rev-vdW-DF2 put the 7 from the gas 0.56 eV (77%) too low, the 5 splittings on the surface 0.29 eV (31%) too low and the 3 recombinations 0.28 eV (22%) too high. In rev-vdW-DF2, 29 differences between them of over 0.2 eV (0.87 on average) were 58% off, and 86% had the right sign. So rev-vdW-DF2 missed our pass mark (0.2 eV and 25%, with differences under 50% off and 85% right in sign). RPBE met it. Trends between faces are barely tested. No measured case had a halogen, a precursor or a large ligand, or was on Mo or a silicide.", "In all 26 whole reactions that were checked against tabulated enthalpies (of metal halides, carbonyls and RuO₄), all four methods put the way from the gaseous precursor to the film too far uphill, by a mean 1.6 to 1.9 eV a molecule (47% to 57% of the mean size). Their spread doesn't show this error, and how it's shared among the steps is unknown.", "That check is of clean faces. Among spectators only two values were checked, water's binding among O on Ru and CO's barrier to burning among O on Rh (with 0.44 of a layer, against the measured 0.5), and the mean absolute error was 0.18 eV (20% of the mean size) in rev-vdW-DF2, 0.33 (37%) in r²SCAN+rVV10, 0.18 (21%) in optB88-vdW and 0.27 (30%) in RPBE. These are too few for a pass.", "A lower arrangement may exist. A fragment that is no step's reactant has seldom had such a start.", "Of 161 random states and tops on covered faces, a search twice as long from another seed found one lower by over 0.1 eV for 29 (18%), by 1.12 eV at most, and only a higher one for 25. It found one for 1 of the 2 that had none.", "In 14 random cases with no spin in the narrower cells, VASP's r²SCAN+rVV10 gave the saddles' heights over their two ends within 0.008 eV of this program's on average (1.0% of their mean size), and 0.04 eV at worst."], "outcome": "The top is a saddle that was converged on DFT's forces, with a negative curvature along its mode. DFT relaxations from its two sides gave the structures before and after it. Those could stop at 0.05 eV/Å, so either may be a shelf and no true minimum. It's the highest point of a path of several stages, not all of which DFT followed.", "top_above_the_reactants_eV": {"covered": {"rev-vdW-DF2": 3.09, "r²SCAN+rVV10": 3.29, "optB88-vdW": 3.17, "RPBE": 3.39, "range": "0.30 eV, 9% of their mean size (0.20 eV without RPBE)"}, "clean": {"rev-vdW-DF2": 0.86, "r²SCAN+rVV10": 0.92, "optB88-vdW": 0.86, "RPBE": 0.56}}, "rates": {"about": "By transition-state theory, at kT/h over the highest in free energy of the top and the two sides, with no tunnelling, diffusion or count of equivalent paths. Where two fragments meet, a constant is per site, and is to be multiplied by both coverages. The adsorbate's atoms vibrate harmonically on a rigid slab, with imaginary modes and those under 50 cm⁻¹ raised to that, which understates the entropy of what is loosely bound. They leave out the layer's own vibrations and the entropy of its arrangements. The products apart have no energy here, so no rise to them is counted.", "°C": [200, 300, 400], "forward": {"rev-vdW-DF2_zero_point_change_to_the_top_eV": 0.01, "rev-vdW-DF2_prefactor_over_the_top_at_300_°C_per_s": "1.0e+11", "log10_rate_constant_per_s": {"rev-vdW-DF2": [-21.9, -16.2, -12.2], "r²SCAN+rVV10": [-24.1, -18.0, -13.7], "optB88-vdW": [-22.8, -17.0, -12.8], "RPBE": [-25.1, -18.8, -14.4], "range": [3.2, 2.6, 2.2], "range_without_RPBE": [2.2, 1.8, 1.5]}}}, "in_rev-vdW-DF2": {"apart": {"Ti(N(CH3)2)3(Cp)*": "it lies clear of the slab", "H*": "H to 1 Si"}, "along_the_path": {"before": {"eV_against_the_top_on_the_structures_mesh": -0.48, "parting_Ti1–N6_Å": 1.95, "forming_N6–H39_Å": 3.28, "bonded": "H to 1 Si"}, "top": {"eV_against_the_top_on_the_structures_mesh": 0.0, "parting_Ti1–N6_Å": 2.11, "forming_N6–H39_Å": 1.6, "bonded": "H to 1 Si"}, "after": {"eV_against_the_top_on_the_structures_mesh": -1.03, "parting_Ti1–N6_Å": 2.25, "forming_N6–H39_Å": 1.04, "bonded": "no bond to the slab"}}, "at_the_top": {"bonds_to_the_slab_Å": {"H39–Si(s)": [1.71]}, "own_bonds_Å": {"Ti1–N6": 2.11, "C2–N6": 1.47, "N6–C7": 1.47, "Ti1–N15": 1.92, "C11–N15": 1.45, "N15–C16": 1.46, "Ti1–N24": 1.94, "C20–N24": 1.45, "N24–C25": 1.45, "Ti1–C29": 2.39, "Ti1–C31": 2.38, "C29–C31": 1.42, "Ti1–C33": 2.38, "C31–C33": 1.42, "Ti1–C35": 2.41, "C33–C35": 1.42, "Ti1–C37": 2.41, "C29–C37": 1.42, "C35–C37": 1.41}, "bader_charge_e": 0.04, "bader_charges_e": {"Ti1": 1.89, "C2": 0.3, "N6": -1.03, "C7": 0.31, "C11": 0.35, "N15": -1.08, "C16": 0.3, "C20": 0.34, "N24": -1.09, "C25": 0.35, "C29": -0.15, "C31": -0.13, "C33": -0.13, "C35": -0.13, "C37": -0.13}, "work_function_eV": {"the_layer_alone": 4.49, "with_it": 3.5}, "wavenumbers_cm-1": "871i 32 34 48 60 64 71 88 104 120 132 148 153 162 172 189 190 196 210 219 225 231 252 270 281 285 303 321 340 356 372 388 410 452 546 562 577 598 602 788 798 805 833 835 890 891 899 927 943 945 980 1008 1021 1024 1031 1036 1051 1055 1057 1065 1066 1099 1106 1107 1119 1121 1129 1133 1198 1222 1230 1250 1364 1367 1376 1380 1385 1401 1406 1410 1414 1421 1425 1426 1430 1431 1433 1438 1441 1442 1450 1452 1456 1458 2843 2848 2869 2874 2878 2888 2889 2896 2906 2912 2923 2931 3012 3022 3026 3041 3046 3060 3127 3129 3140 3143 3150", "to_the_nearest_spectators_Å": ["H8–H(l) 2.06", "H10–H(l) 2.16", "H13–H(l) 2.17"], "structure_Å": "Ti1 0.00 0.00 3.84; C2 -2.65 -0.54 2.49; H3 -3.11 -0.72 3.49; H4 -2.24 -1.48 2.10; H5 -3.46 -0.22 1.81; N6 -1.61 0.49 2.57; C7 -2.27 1.77 2.80; H8 -2.92 2.03 1.94; H9 -2.92 1.73 3.70; H10 -1.55 2.59 2.92; C11 1.66 -2.67 3.55; H12 1.86 -3.28 4.46; H13 1.52 -3.38 2.71; H14 2.54 -2.07 3.34; N15 0.47 -1.86 3.75; C16 -0.69 -2.74 3.93; H17 -0.48 -3.49 4.72; H18 -0.92 -3.29 3.00; H19 -1.58 -2.18 4.23; C20 -1.39 1.30 6.12; H21 -2.38 1.13 6.58; H22 -0.73 1.72 6.90; H23 -1.52 2.06 5.34; N24 -0.86 0.06 5.58; C25 -0.59 -0.87 6.66; H26 -0.16 -1.81 6.29; H27 0.12 -0.44 7.40; H28 -1.52 -1.11 7.22; C29 0.99 2.17 3.72; H30 0.37 3.06 3.81; C31 1.61 1.47 4.79; H32 1.53 1.72 5.85; C33 2.32 0.37 4.24; H34 2.88 -0.36 4.81; C35 2.15 0.40 2.83; H36 2.56 -0.31 2.11; C37 1.33 1.51 2.51; H38 0.99 1.79 1.52; H39 -1.41 0.62 0.99; Si(s) -1.62 0.66 -0.71; H(l) -3.60 3.04 0.28; H(l) -0.38 3.55 1.37; H(l) 0.39 -2.33 1.18"}}, "notes": ["Ti(N(CH3)2)3(Cp)* is bound differently on the clean face (N to 1 Si), so the two faces' values are of unlike states.", "Some of the clean face's values are from a cell of another width."], "doubts": ["Some of these results are doubtful; see the notes after them."], "notes_on_the_results": {"doubts": ["Ti(N(CH3)2)3(Cp)*, with the layer, moves an atom of the slab by about 1.33 Å, so it doesn't simply lie on the face as that was cut.", "H*, with the layer, moves an atom of the slab by about 1.39 Å, so it doesn't simply lie on the face as that was cut.", "The top, with the layer, moves an atom of the slab by about 1.91 Å, so it doesn't simply lie on the face as that was cut.", "Past the top the new bond has formed, but the products are still joined. DFT didn't follow the rest of the way, so the barrier may be too low.", "On the clean face, past the top the new bond has formed, but the products are still joined. DFT didn't follow the rest of the way, so the barrier may be too low."]}, "run_times": ["a search for a fragment's layers with the learned potential PET-MAD (139 atoms): 2,913 s on 16 vCPUs (AMD EPYC).", "anneals by molecular dynamics, and relaxations with a learned potential, and not DFT (120 atoms): 164 s on one shared H100.", "relaxations with a learned potential, and not DFT (120 atoms): 1 s on one shared H100.", "rev-vdW-DF2 relaxation of a slab in our DFT code, 5 runs (120 atoms): 75 to 166 s each on 16 vCPUs (AMD EPYC, Intel Xeon).", "rev-vdW-DF2 single point on a slab in our DFT code, with a search for lower electronic states, 4 runs (120 to 159 atoms): 47 to 327 s each on 16 vCPUs (AMD EPYC, Intel Xeon).", "a search for a fragment's poses with the learned potential PET-MAD (134 atoms): 1,696 s on 16 vCPUs (AMD EPYC).", "a search for a step's saddles with the learned potential PET-MAD, 2 runs (135 to 159 atoms): 4,715 to 8,567 s each on 16 vCPUs (AMD EPYC).", "a search for a fragment's poses among spectators with the learned potential PET-MAD (158 atoms): 1,324 s on 16 vCPUs (AMD EPYC).", "rev-vdW-DF2 search for a saddle and its ends in our DFT code, with the learned potential PET-MAD choosing the steps (159 atoms): 2,204 s on 16 vCPUs (Intel Xeon).", "r²SCAN+rVV10 single point on a slab in our DFT code, with a search for lower electronic states, 2 runs (120 to 159 atoms): 116 to 162 s each on 16 vCPUs (AMD EPYC).", "optB88-vdW single point on a slab in our DFT code, with a search for lower electronic states, 2 runs (120 to 159 atoms): 71 to 78 s each on 16 vCPUs (Intel Xeon).", "RPBE single point on a slab in our DFT code, with a search for lower electronic states, 2 runs (120 to 159 atoms): 38 to 47 s each on 16 vCPUs (Intel Xeon).", "rev-vdW-DF2 force constants of an adsorbate by finite differences in our DFT code, 7 runs (159 atoms): 890 to 1,833 s each on 16 vCPUs (AMD EPYC, Intel Xeon)."]}